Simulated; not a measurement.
{"formula": "Ca3B2S6", "space_group": "C2/c", "property": "spin–orbit splittings at the band edges", "method": {"name": "r²SCAN with spin–orbit coupling", "program": "dft", "known_error": "In our tests on 11 semiconductors with no atom heavier than tellurium, r²SCAN's split-off energies were typically 5% under the measured ones (in Carrier and Wei, arXiv:cond-mat/0403409), while its gaps are usually too narrow, and its spin splittings have had only one test against measurement (Sakano et al., arXiv:1205.3005)."}, "notes": ["The bands, and so the gap, were made self-consistent with spin–orbit coupling, with no atom moved.", "The crystal has an inversion, which with time reversal keeps every level twofold, so no band's spins are split.", "Coordinates of k are in the reciprocal axes of the conventional cell.", "The remaining notes are on the crystal's structure and ground state.", "The gap in r²SCAN is typically 20 to 30% too narrow, by our tests."], "values": {"r²SCAN_gap_without_the_coupling_eV": 2.55, "r²SCAN_gap_with_the_coupling_eV": 2.55, "valence_top_at": "near k = (0.33, 0, 0.33)", "conduction_bottom_at": "near k = (0.6, 0.01, 0.19)", "valence_spin_splitting_meV": 0, "valence_spin_splitting_coefficient_α_eV_Å": 0, "conduction_spin_splitting_meV": 0, "conduction_spin_splitting_coefficient_α_eV_Å": 0}, "structure": {"cell": {"a": 9.696, "b": 6.46, "c": 14.965, "beta": 103.73}, "sites": [["Ca", "4e", 0, 0.0265, 0.25], ["Ca", "8f", 0.1627, 0.479, 0.5869], ["B", "8f", 0.1392, 0.3862, 0.8655], ["S", "8f", 0.0703, 0.1878, 0.9305], ["S", "8f", 0.1102, 0.346, 0.3941], ["S", "8f", 0.226, 0.2904, 0.7793]], "relaxed_in": "r²SCAN", "starting_structure": "a guess, made by putting other elements into another crystal's structure, and relaxing or resizing it with learned potentials"}, "ground_state": {"method": "r²SCAN", "program": "dft", "energy_above_hull_meV_per_atom": 35, "magnetic_order": "none"}, "notes_on_the_results": {"notes": ["Without the coupling, neither edge is a threefold level that lies clear of the other bands, so no split-off energy is given."]}, "run_times": {"this_property": ["r²SCAN+SOC single point with band energies (22 atoms, 24 k-points, with a search for the band edges over many further k-points): 29 s on 16 vCPUs (AMD EPYC)."]}}